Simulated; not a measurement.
{"material": "amorphous Al₆₈Zr₂₀Y₁₂ oxide", "family": "amorphous high-κ oxides", "design": {"base": "Al", "second": "Y", "second_percent": 12, "third": "Zr", "third_percent": 20, "fourth": null, "fourth_percent": 0, "nitrogen": 0}, "nominal_atomic_percent": {"Al": 26.15, "O": 61.54, "Y": 4.62, "Zr": 7.69}, "method": "One cell of this glass, which learned potentials quenched from the melt and DFT then relaxed. One cell's values scatter about the glass's. Springs kept the hot anions from pairing. So fast a quench leaves more disorder than a real glass has, and the composition may really crystallise or unmix. VASP then calculated the cells in r²SCAN+rVV10 at one k-point, without spin. A cell counts as relaxed if no force is over 0.15 eV/Å. A learned potential proposes how the ions follow a strain or a field, and directions in which it slides are pinned. That can leave one cell's modulus a fifth too high. The moduli are Voigt's averages, an upper bound. Neighbours are counted within 1.32 times the cation's usual distance to its three nearest anions, and their means are over the cations. The mean bond length averages each kind of bond's median. The formation energy is from the elements' crystals and molecules, whose runs had their own cutoff and k-meshes, with no correction. The electrons' responses are plain r²SCAN's. The spectrum is of independent electrons on a finer mesh, with the empty bands raised by HSE06's shift. Tauc's line is fitted where α is 30,000 to 200,000 per cm, and no gap is given where it ends well below the cells' lowest transitions. The index is at 633 nm, from ε∞ in a finite field, with that spectrum's dispersion.", "check_against_measurements": {"summary": "Against measurements on dense films and bulk glasses of oxides and oxynitrides, this method's mean error, and its root-mean-square error in a change, were: density 1% low and 5% (45 cases); Young's modulus 18% low and 21% (29 cases); index 1% high and 3% (34 cases); dielectric constant κ 3% low and 37% (76 cases); Tauc gap 13% low and 23% (31 cases, and 1 with no value). Over amorphous materials of all sorts, they were 1% high and 2% for 50 bond lengths, and 1% high and 13% for 53 coordination numbers. No formation energy or thermal conductivity was compared.", "properties": {"density": {"bar": "met", "least_change_taken_as_resolved": "12%"}, "Young's modulus": {"bar": "missed, with an error in a change of 21% (23% among films), against a bar of 11% and 64% for predicting no change", "least_change_taken_as_resolved": "26%"}, "refractive index": {"bar": "missed, with an error in a change of 4.1% among films, against a bar of 3.5% and 19% for predicting no change", "least_change_taken_as_resolved": "7%"}, "dielectric constant κ": {"bar": "missed, with an error in a change of 37% (45% among films), against a bar of 15% and 90% for predicting no change", "least_change_taken_as_resolved": "57%"}, "Tauc gap": {"bar": "missed, with an error in a change of 23%, against a bar of 9% and 39% for predicting no change", "least_change_taken_as_resolved": "26%"}, "mean bond length": {"bar": "missed, with an error in a change of 2.7% among films, against a bar of 2% and 22% for predicting no change", "least_change_taken_as_resolved": "4%"}, "mean coordination number": {"bar": "missed, with an error in a change of 13% (15% among films), against a bar of 10% and 69% for predicting no change", "least_change_taken_as_resolved": "17%"}}}, "atoms_in_the_cell": {"Al": 25, "O": 59, "Y": 5, "Zr": 7}, "density_g_per_cm3": 4.059, "youngs_modulus_gpa": 135.538, "mean_coordination": 5.189, "mean_bond_length_angstrom": 1.961, "formation_energy_ev_per_atom": -3.406, "static_dielectric_constant": 13.48, "refractive_index": 1.841, "tauc_gap_ev": 5.535, "bulk_modulus_gpa": 128.352, "shear_modulus_gpa": 51.185, "electronic_dielectric_constant": 3.318, "hse06_gap_between_levels_at_gamma_ev": 5.547, "failures": [], "structure_from_the_learned_potential": {"cubic_cell_side_angstrom": 10.345, "positions_angstrom": {"Al": [[5.614, 9.004, 5.154], [5.225, 10.034, 0.714], [8.856, 2.202, 6.284], [8.357, 9.797, 10.252], [10.146, 6.093, 9.744], [7.565, 6.462, 3.709], [7.744, 9.613, 2.604], [2.567, 8.287, 1.031], [1.287, 9.978, 3.812], [5.006, 3.056, 0.693], [0.405, 0.217, 7.895], [7.079, 6.317, 6.277], [7.314, 3.487, 2.512], [6.366, 3.602, 5.025], [0.594, 3.555, 6.316], [2.95, 9.006, 6.144], [9.631, 1.919, 3.513], [8.925, 9.658, 5.54], [8.163, 8.322, 8.227], [2.896, 5.801, 6.05], [2.548, 2.912, 2.244], [1.199, 8.345, 9.114], [2.067, 5.679, 3.299], [6.638, 0.902, 4.471], [10.189, 4.5, 1.801]], "O": [[4.283, 8.701, 1.472], [4.893, 9.839, 9.272], [8.447, 0.578, 3.897], [4.691, 3.418, 5.618], [7.528, 9.972, 8.582], [9.341, 9.585, 1.564], [7.216, 2.138, 5.785], [6.286, 6.636, 2.39], [5.136, 0.605, 5.44], [8.283, 8.054, 3.271], [6.93, 9.894, 1.034], [1.902, 2.072, 0.872], [6.222, 9.721, 3.532], [1.833, 9.47, 7.675], [0.491, 7.44, 0.473], [1.96, 2.574, 6.55], [10.043, 9.504, 9.185], [0.927, 1.448, 9.001], [0.71, 4.79, 0.254], [6.617, 4.656, 6.554], [3.107, 2.056, 3.579], [0.609, 1.01, 2.912], [3.46, 5.748, 4.347], [2.846, 6.591, 1.937], [9.547, 3.299, 7.445], [8.654, 5.163, 9.629], [4.115, 3.435, 9.493], [3.838, 3.974, 1.652], [6.378, 2.373, 3.472], [8.621, 6.265, 5.347], [3.911, 5.51, 7.452], [1.323, 4.169, 2.77], [6.678, 3.688, 0.883], [10.339, 8.99, 4.614], [9.081, 3.117, 2.282], [1.206, 5.15, 6.06], [1.599, 8.902, 2.463], [0.361, 6.878, 8.261], [2.282, 10.333, 5.194], [7.157, 9.771, 5.901], [5.126, 6.026, 9.974], [0.7, 6.608, 3.851], [2.219, 7.424, 6.174], [9.611, 0.637, 6.579], [2.748, 7.443, 9.662], [9.067, 5.861, 2.087], [6.853, 7.232, 7.733], [8.181, 7.917, 9.963], [4.66, 8.972, 6.814], [4.261, 1.674, 7.563], [8.946, 1.23, 0.08], [7.149, 4.677, 3.819], [9.214, 8.402, 6.805], [4.672, 1.35, 0.786], [9.886, 2.837, 4.977], [3.989, 8.527, 4.482], [6.575, 2.388, 8.394], [6.212, 7.176, 4.929], [2.006, 9.702, 0.023]], "Y": [[8.415, 3.024, 9.362], [7.094, 6.172, 0.413], [3.043, 5.261, 10.321], [4.677, 7.573, 8.543], [3.092, 1.218, 9.385]], "Zr": [[10.118, 7.77, 2.384], [5.926, 0.412, 7.566], [0.137, 7.033, 5.92], [5.059, 3.675, 7.643], [3.4, 1.778, 5.432], [0.485, 0.641, 0.647], [4.541, 7.277, 3.092]]}}, "structure_relaxed_by_dft": {"cubic_cell_side_angstrom": 10.339, "positions_angstrom": {"Al": [[5.604, 9.009, 5.15], [5.22, 10.026, 0.717], [8.846, 2.203, 6.282], [8.359, 9.788, 10.245], [10.13, 6.102, 9.746], [7.575, 6.451, 3.687], [7.743, 9.605, 2.603], [2.571, 8.274, 1.04], [1.296, 9.974, 3.809], [5.005, 3.049, 0.698], [0.402, 0.21, 7.883], [7.068, 6.316, 6.259], [7.308, 3.485, 2.503], [6.358, 3.602, 5.012], [0.598, 3.546, 6.319], [2.949, 8.991, 6.134], [9.63, 1.911, 3.508], [8.918, 9.653, 5.529], [8.157, 8.312, 8.215], [2.89, 5.783, 6.058], [2.543, 2.916, 2.239], [1.197, 8.343, 9.12], [2.072, 5.682, 3.297], [6.633, 0.902, 4.463], [10.183, 4.495, 1.81]], "O": [[4.287, 8.69, 1.468], [4.898, 9.835, 9.27], [8.441, 0.575, 3.893], [4.687, 3.416, 5.606], [7.533, 9.962, 8.576], [9.341, 9.575, 1.565], [7.213, 2.142, 5.766], [6.287, 6.636, 2.379], [5.135, 0.604, 5.433], [8.285, 8.052, 3.277], [6.929, 9.879, 1.032], [1.891, 2.093, 0.861], [6.215, 9.709, 3.526], [1.832, 9.463, 7.674], [0.495, 7.443, 0.474], [1.982, 2.591, 6.569], [10.037, 9.503, 9.184], [0.914, 1.446, 8.994], [0.695, 4.793, 0.26], [6.608, 4.655, 6.542], [3.088, 2.053, 3.578], [0.612, 1.002, 2.903], [3.456, 5.748, 4.357], [2.847, 6.585, 1.937], [9.543, 3.296, 7.439], [8.645, 5.162, 9.621], [4.122, 3.424, 9.492], [3.838, 3.974, 1.651], [6.371, 2.369, 3.461], [8.61, 6.266, 5.332], [3.897, 5.494, 7.467], [1.324, 4.172, 2.772], [6.674, 3.687, 0.875], [10.334, 8.992, 4.605], [9.076, 3.117, 2.29], [1.198, 5.146, 6.069], [1.61, 8.885, 2.473], [0.36, 6.879, 8.261], [2.269, 10.329, 5.207], [7.154, 9.767, 5.893], [5.123, 6.013, 9.95], [0.705, 6.607, 3.856], [2.222, 7.41, 6.18], [9.598, 0.635, 6.578], [2.749, 7.437, 9.665], [9.058, 5.859, 2.097], [6.842, 7.234, 7.717], [8.18, 7.907, 9.952], [4.653, 8.97, 6.81], [4.266, 1.674, 7.556], [8.935, 1.229, 0.088], [7.143, 4.675, 3.808], [9.212, 8.4, 6.799], [4.668, 1.346, 0.795], [9.898, 2.82, 4.977], [3.972, 8.534, 4.483], [6.589, 2.381, 8.382], [6.196, 7.176, 4.917], [2.003, 9.692, 0.031]], "Y": [[8.425, 3.027, 9.36], [7.08, 6.166, 0.403], [3.036, 5.254, 10.293], [4.666, 7.581, 8.544], [3.078, 1.227, 9.369]], "Zr": [[10.117, 7.767, 2.389], [5.933, 0.417, 7.567], [0.139, 7.028, 5.919], [5.054, 3.672, 7.638], [3.397, 1.773, 5.43], [0.484, 0.645, 0.648], [4.546, 7.275, 3.102]]}}, "run_times": ["melt and quench on the learned potential PET-MAD-S 1.6 (with VASP's single points, to correct its pressure), 6 runs (96 to 99 atoms): 5,941 to 7,330 s each on 4 vCPUs (AMD EPYC).", "r²SCAN+rVV10 relaxation in VASP, 6 runs (96 to 99 atoms): 213 to 531 s each on 16 vCPUs (AMD EPYC).", "r²SCAN response to a field in VASP, 4 runs (96 to 99 atoms): 1,618 to 2,201 s each on 16 vCPUs (AMD EPYC, Intel Xeon).", "r²SCAN+rVV10 force constants in VASP, 4 runs (96 to 99 atoms): 343 to 778 s each on 16 vCPUs (AMD EPYC, Intel Xeon).", "r²SCAN+rVV10 elastic constants in VASP, 6 runs (96 to 99 atoms): 865 to 1,235 s each on 16 vCPUs (AMD EPYC).", "HSE06 levels in VASP, 4 runs (96 to 99 atoms): 159 to 292 s each on 16 vCPUs (AMD EPYC, Intel Xeon).", "r²SCAN optical spectrum in VASP, 4 runs (96 to 99 atoms): 458 to 1,223 s each on 16 vCPUs (AMD EPYC, Intel Xeon)."]}